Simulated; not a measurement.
{"formula": "CaNi6Cu6", "space_group": "Immm", "property": "orbital make-up of the electronic states", "method": {"name": "r²SCAN, with Löwdin's projections of the states", "program": "our DFT code", "known_error": "In our tests on 61 crystals, our DFT code and VASP agreed within 0.05 eV on a centre and 1 point on a share nine times in ten, but another choice of orbitals often changes a share by 10 to 60% of itself, and typically moves a centre by 0.1 eV, or by 0.3 for an early metal's d and 0.7 for a metal's p."}, "notes": ["Our DFT code projects the states on free atoms' orbitals, made orthogonal by Löwdin's method, and our own script averages over energy, so counts and shares are approximate.", "A shell's centre is the mean energy of the middle 80% of its filled states, over all its element's atoms, and its marks are the means around their 10% and 90% points. Its count includes its share of the bonds, so a formally empty shell has one too.", "Energies are from the Fermi level, and states are counted down to −12 eV. A shell may have gaps between its marks, so its centre is a mean and needn't be a level. Weight in a distant band can pull a mark far out, and the centre too.", "Densities of states are of both spins, and are converged to about 5%, except beside narrow peaks and in dips. Those at the Fermi level are averaged over about 0.1 eV, so beside a steep edge they take in its tail.", "The rest of the states lies in shells that aren't named, such as most elements' outer s, or in no orbital, as between the atoms. Most metals' empty p shells aren't projected on, so their neighbours' counts and shares take in part of that weight.", "The empty d shell of Ca is projected on for the shares, and not for the counts.", "The d shell of Ca is wide enough to take in part of the neighbours' states, so its weight at the Fermi level can be too high."], "values": {"filled_shells": {"Ni 3d": {"electrons_per_atom": 9.0, "centre_eV": -1.65, "lower_mark_eV": -3.6, "upper_mark_eV": -0.4}, "Cu 3d": {"electrons_per_atom": 9.8, "centre_eV": -2.87, "lower_mark_eV": -4.1, "upper_mark_eV": -1.4}}, "states_at_the_fermi_level_per_eV_per_atom": 0.63, "mean_states_per_eV_per_atom_in_ranges_from_the_fermi_level": {"−1.5 to 0 eV": 1.84, "−0.3 to 0 eV": 0.94, "0 to 0.3 eV": 0.52, "0 to 1.5 eV": 0.4}, "shares_at_the_fermi_level_percent": {"Ni 3d": 72, "Cu 3d": 10, "Ca 3d": 1, "the rest": 17}, "states_at_the_fermi_level_per_eV_per_atom_of_its_element": {"Ca 3d": 0.12, "Ni 3d": 0.98, "Cu 3d": 0.14}}, "structure": {"cell": {"a": 4.688, "b": 8.22, "c": 8.276}, "sites": [["Ca", "2a", 0, 0, 0], ["Ni", "4j", 0.5, 0, 0.2307], ["Ni", "8k", 0.25, 0.25, 0.25], ["Cu", "4g", 0, 0.3544, 0], ["Cu", "4h", 0, 0.2799, 0.5], ["Cu", "4i", 0, 0, 0.3519]], "relaxed_in": "r²SCAN", "starting_structure": "a calculated one from the Alexandria database"}, "ground_state": {"method": "r²SCAN", "program": "our DFT code", "energy_above_hull_meV_per_atom": 48, "magnetic_order": "none"}, "notes_on_the_results": {"notes": ["Within 1.5 eV of the Fermi level the density of states, per eV and atom and averaged over about 0.1 eV, is highest (2.32) at −0.65 eV. Within 1.5 eV of the Fermi level it is lowest (0.30) at +1.45 eV."]}, "run_times": {"this_property": ["Our DFT code, r²SCAN single point with density of states, 2 runs (13 atoms, 9×9×9 k-mesh, 16×16×16 k-mesh for the density of states): 75 to 76 s each on 16 vCPUs (AMD EPYC).", "Of these, the runs added for the analysis of the shells (methods run: r²SCAN) used 20 vCPU-minutes.", "Of these, the runs added for the analysis of the Fermi level (methods run: r²SCAN) used 20 vCPU-minutes.", "A calculation may also rest on runs that weren't added for it."]}}